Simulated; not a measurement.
{"formula": "TiCo3Ir2Al2", "space_group": "P-4m2", "property": "relaxed structure and formation energy", "method": {"name": "r²SCAN", "program": "dft", "known_error": "On magnetic metals in our tests, it missed measured formation enthalpies by 0.08 eV per atom and volumes by 2% on average. Its competing phases and elements may have used any of our builds. Put on one zero, their energies agreed within 0.13 meV per atom in nine of ten, but about one magnetic run in fifty ended in another state."}, "notes": ["A learned potential took the relaxation's first steps, and DFT finished it. No distortion of lower symmetry was looked for, except any that an order of spins or orbitals brings, so the crystal may be unstable against one.", "The values with spin–orbit coupling rest on a further run, with no atom moved and the spins started along c. All the others leave it out.", "The hull is built from a list of measured and predicted phases of these elements, in the same method. Most of those were relaxed by a learned potential and then loosely by DFT, which in a few left the potential's cell as it was.", "In our tests the cohesive energies of 22 transition metals missed by 0.4 eV per atom on average, and a compound carries its elements' errors in proportion.", "The states at the Fermi level are averaged over about 0.1 eV.", "A label such as Co1 counts that element's sites, in the structure's order.", "The formation energy is relative to ω-Ti (lower in r²SCAN than its usual form), ferromagnetic fcc Co (lower in r²SCAN than its usual form), fcc Ir and fcc Al.", "Our list of phases has no other structure of this formula, so none was compared.", "r²SCAN puts the magnetic metals Cr, Fe and Co too low in energy beside many of their compounds, so one that has been made can seem unstable, most of all where that element is among its competing phases. In our tests, the formation energies of CoSb, Co₂P, Zr₂Co, HfCo₂, FeGe, FeSi and Cr₃Si lay about 0.1 to 0.2 eV per atom above measured ones, but those of Pt's alloys with Cr or Fe (CrPt₃, FePt, FePt₃ and Fe₃Pt) lay about as far below.", "r²SCAN can give a metal moments that are too large, or that the real one lacks, and can choose the wrong order."], "values": {"formation_energy_eV_per_atom": -0.626, "energy_above_hull_meV_per_atom": 83, "cohesive_energy_eV_per_atom": 5.66, "band_gap_eV": 0.0, "states_at_fermi_level_per_eV_per_atom": 0.28, "unenhanced_sommerfeld_coefficient_mJ_per_K2_per_mol_of_atoms": 0.67, "density_g_per_cm3": 10.62, "volume_Å3_per_atom": 12.96, "magnetic_order": "ferromagnetic", "kind_of_order_is_decided_in_this_method": true, "net_moment_μB_per_formula_unit": 4.73, "formation_energy_with_spin_orbit_eV_per_atom": -0.618, "band_gap_with_spin_orbit_eV": 0.0, "states_at_fermi_level_with_spin_orbit_per_eV_per_atom": 0.29, "dimensions_of_bonding": 3, "is_polar": false, "nearest_neighbours_Å": {"Co–Al": 2.52, "Co–Co": 2.52, "Co–Ir": 2.56, "Ir–Al": 2.56, "Ti–Ir": 2.57}, "neighbours": {"Ti": "4 Ir at 2.57 Å, 4 Co at 2.61 Å and 6 Al (2 at 2.95 and 4 at 2.96 Å)", "Co1": "4 Co at 2.52 Å, 4 Ir at 2.56 Å and 6 Al (2 at 2.95 and 4 at 2.96 Å)", "Co2": "2 Co at 2.52 Å, 4 Al (2 at 2.52 and 2 at 2.61 Å), 2 Ti at 2.61 Å and 6 Ir (1 at 2.87, 4 at 2.96 and 1 at 3.03 Å)", "Ir": "8 Co (2 at 2.56 and 6 at 2.87 to 3.03 Å), 4 Al (2 at 2.56 and 2 at 2.57 Å) and 2 Ti at 2.57 Å", "Al1": "4 Ir at 2.57 Å, 6 Co (4 at 2.61 and 2 at 2.95 Å) and 4 Ti at 2.96 Å", "Al2": "8 Co (4 at 2.52 and 4 at 2.96 Å), 4 Ir at 2.56 Å and 2 Ti at 2.95 Å"}, "lowest_mixture_of_other_formulas": [{"formula": "TiCoIrAl", "space_group": "F-43m", "share_of_atoms": 0.5, "formation_energy_eV_per_atom": -0.901, "structure_is_from": "Alexandria"}, {"formula": "IrAl", "space_group": "Pm-3m", "share_of_atoms": 0.25, "formation_energy_eV_per_atom": -1.037, "structure_is_from": "the Materials Project"}, {"formula": "Co", "share_of_atoms": 0.25}], "energy_above_that_mixture_meV_per_atom": 83}, "structure": {"cell": {"a": 4.19, "c": 5.904}, "sites": [["Ti", "1a", 0, 0, 0], ["Co", "1c", 0.5, 0.5, 0.5], ["Co", "2g", 0, 0.5, 0.263], ["Ir", "2g", 0, 0.5, 0.7493], ["Al", "1b", 0.5, 0.5, 0], ["Al", "1d", 0, 0, 0.5]], "relaxed_in": "r²SCAN", "before_relaxation": {"source": "a calculated one from the Open Quantum Materials Database", "space_group": "P-4m2", "cell": {"a": 4.165, "c": 5.957}, "sites": [["Ti", "1a", 0, 0, 0], ["Co", "1c", 0.5, 0.5, 0.5], ["Co", "2g", 0, 0.5, 0.2592], ["Ir", "2g", 0, 0.5, 0.7488], ["Al", "1b", 0.5, 0.5, 0], ["Al", "1d", 0, 0, 0.5]]}}, "notes_on_the_results": {"notes": ["Its electrons could fill whole bands, but these overlap the next by at least 1.80 eV."]}, "run_times": {"relaxation_and_ground_state": ["The learned potential PET-OMat, first guess at the structure, which DFT may not use (8 atoms): 8 s on 4 vCPUs (AMD EPYC).", "r²SCAN single point, 11 runs: from 9 s (8 atoms, 294 k-points, light settings) to 55 s (8 atoms, 864 k-points, spin-polarised) on 4 vCPUs (AMD EPYC), summing to 5.3 min.", "r²SCAN single point, 5 runs (spin-polarised): from 15 s (16 atoms, 144 k-points, light settings) to 41 s (32 atoms, 90 k-points, light settings) on 16 vCPUs (AMD EPYC), summing to 2.2 min.", "r²SCAN relaxation, 3 runs (spin-polarised): from 16 s (8 atoms, 392 k-points, 6 steps) to 72 s (16 atoms, 200 k-points, 8 steps) on 16 vCPUs (AMD EPYC), summing to 1.9 min.", "r²SCAN single point with band energies (8 atoms, 864 k-points, bands at 207 k-points, spin-polarised): 23 s on 16 vCPUs (AMD EPYC).", "r²SCAN single point with density of states (8 atoms, 245 k-points, 1,960-point k-mesh for the density of states, spin-polarised): 19 s on 16 vCPUs (AMD EPYC).", "r²SCAN+SOC single point with density of states (8 atoms, 245 k-points, 1,960-point k-mesh for the density of states): 42 s on 16 vCPUs (AMD EPYC).", "Together these used 1.8 vCPU-hours."]}}